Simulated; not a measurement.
{"material": "amorphous SiO₂/largely crystalline HfO₂ with an oxide layer of 75% Ga and 25% C", "family": "dipole layers between amorphous silica and largely crystalline hafnia", "design": {"dopant": "C", "codopant": "Ga", "share": 75}, "added_cations_1e14_per_cm2": {"C": 1.81, "Ga": 5.44}, "method": "Learned potentials made this structure. NEP89 quenched the two films, and PET-MAD relaxed them, and then, with every mass set to 25 u, melted the middle of the stack at 5000 K, held it at 3200 K for 4.5 ps, cooled it to 1400 K in 9 ps and then to 100 K, and relaxed it. r²SCAN at 500 eV (PAW, Γ point, dipole correction) then relaxed it for up to 12 steps, towards 0.12 eV/Å. Atoms tagged 0 stayed where the potentials put them, and those tagged 2 moved as one body. The undoped stacks' and crystalline oxides' values were calculated beforehand in the DFT code, with the same PAW files. A threshold shift is the vacuum step of a blank, which is the same stack with a layer of HfO₂, less this stack's. In trials with C alone, no chain of bonds joined the silica to the hafnia in 12 of 16 cells. The shift of such a cell is that of two separate faces with the oxide between them, and not of a bonded gate stack. About half of the carbon was free CO₂.", "check_against_measurements": "This method missed its check: for six elements, differences between mean shifts were 0.32 V off, where 0.25 was allowed and predicting no change gives 0.44. That supports a large change's direction, and not its size. The other quantities are unchecked. No measured shift was compared for C. No measured shift was compared for Ga.", "limits": "There is no silicon channel, gate metal or fixed charge, and the layer was put at the interface by hand. The potentials have no explicit long-range electrostatics. PET-MAD's energies favour large dipoles more than r²SCAN's do, so it probably exaggerates differences between layers. The slab's free faces can set its gap. The melt's height is fixed by an assumed volume for each oxide, which the added thickness mostly repeats.", "note": "This is one small glass. Its step scatters from glass to glass by 0.6 to 1.2 V, depending on the layer, so only the mean of many is a prediction. A state's shares are as the DFT code divides it among the atoms, and another division would give other shares.", "zero_of_the_shifts": "The blank only adds HfO₂ to HfO₂, which should shift nothing, yet its vacuum step lies 0.26 ± 0.05 V from that of the stack with no layer, for an unknown cause. So the zero of these shifts is unsure by about that much, and those from the blank were mostly more negative than the measured ones.", "threshold_shift_of_all_cells_V": {"mean": 0.051, "standard_error": 0.082, "cells": 126, "mean_from_the_stack_with_no_layer": 0.314}, "r2SCAN": {"vacuum_step_hafnia_less_silica_eV": -1.728, "slab_gap_eV": 4.098, "highest_filled_state_shares": {"O": 0.95, "Si": 0.03, "Hf": 0.0, "Ga": 0.02, "C": 0.0}, "lowest_empty_state_shares": {"O": 0.44, "Si": 0.01, "Hf": 0.44, "Ga": 0.11, "C": 0.0}, "threshold_shift_V": -0.101, "largest_force_left_eV_per_angstrom": 0.109, "dopants": {"C": {"effective_coordination_number": 2.92, "oxygen_bond_angstrom": 1.276, "share_of_its_oxygens_on_Si": 0.17, "share_of_its_oxygens_on_Hf": 0.5}, "Ga": {"effective_coordination_number": 4.17, "oxygen_bond_angstrom": 1.873, "share_of_its_oxygens_on_Si": 0.5, "share_of_its_oxygens_on_Hf": 0.59}}, "Si_O_Si_bridges": 40, "oxygens_on_one_Si": 16, "O_O_bonds": 0}, "structure_from_the_learned_potentials": {"cell_angstrom": [10.5, 10.5, 29.0], "elements": "O O Si O O Si O O O O Si Si O Si O O Si Si Si O Si O O O Si Si O O O O Si Si O O O O Si O O O O O Si O Si Si O Si O O O O Si O O O O O O O O Si O Si Si Si O O Si O O O O O Hf O O O O O O Hf Hf Hf Hf O Hf Hf O O O O O O O Hf O Hf O O O O O O Hf O Hf Hf O O Hf O Hf O O O O O Hf Hf Hf O O Hf O O O Hf O O O Hf Hf O O Hf O O O O Hf Hf O O O Ga Ga Ga C Ga O O O O C O O O O Ga O O O Ga O", "tags": "100111001101111001110010100101000110100000010100001100010110011111110101211221212111122111112222212112211222112221221111111122221112212212112222111111111111111111111", "positions_angstrom": [[1.036, 5.562, 11.748], [4.109, 6.675, 7.425], [1.584, 4.051, 7.948], [7.901, 9.33, 10.002], [6.276, 2.167, 16.489], [2.196, 5.593, 10.618], [2.352, 7.379, 5.672], [8.678, 5.124, 7.565], [9.752, 3.553, 11.831], [8.004, 3.695, 9.418], [1.629, 8.667, 6.392], [0.101, 4.615, 12.669], [9.482, 0.439, 17.984], [1.352, 8.369, 9.591], [5.348, 2.773, 9.135], [1.655, 8.47, 8.018], [7.398, 9.168, 8.481], [2.385, 0.351, 13.948], [6.371, 3.998, 9.584], [2.961, 4.758, 15.921], [3.836, 0.393, 6.25], [2.869, 3.189, 7.48], [2.738, 1.587, 14.895], [0.127, 3.354, 7.784], [1.854, 0.783, 10.845], [7.943, 5.652, 6.201], [7.91, 9.407, 5.381], [1.794, 9.76, 10.287], [6.96, 10.434, 7.561], [2.237, 7.115, 10.083], [5.672, 6.67, 7.844], [6.789, 10.482, 5.94], [5.194, 10.15, 5.7], [3.003, 1.604, 10.038], [8.507, 7.492, 11.887], [5.534, 3.272, 6.606], [9.107, 8.633, 10.864], [0.074, 8.82, 5.904], [6.182, 8.06, 8.54], [6.534, 6.389, 6.513], [7.602, 4.289, 5.329], [2.514, 9.981, 5.998], [3.943, 3.288, 6.25], [0.409, 1.515, 10.804], [9.007, 8.393, 6.107], [7.553, 3.221, 16.196], [3.984, 0.674, 7.855], [2.973, 6.073, 6.419], [8.116, 2.613, 7.232], [3.692, 1.853, 5.496], [8.183, 1.549, 11.178], [1.792, 4.474, 9.51], [9.042, 3.619, 8.079], [3.614, 4.779, 5.596], [7.008, 1.477, 5.296], [5.479, 5.86, 13.142], [8.846, 6.849, 5.554], [3.665, 5.311, 11.224], [9.545, 5.579, 13.438], [8.65, 8.45, 7.705], [5.913, 5.393, 8.813], [4.47, 1.384, 9.322], [7.756, 7.172, 14.495], [8.977, 7.064, 13.385], [9.629, 1.926, 11.792], [4.873, 4.741, 12.154], [10.099, 8.159, 13.864], [6.055, 4.165, 11.18], [7.038, 2.917, 6.066], [5.395, 0.538, 10.394], [1.665, 5.462, 7.17], [8.171, 3.926, 17.518], [0.469, 6.011, 23.698], [0.696, 2.426, 16.719], [5.146, 6.021, 18.213], [8.109, 7.752, 21.689], [5.389, 0.757, 21.884], [9.221, 6.064, 20.004], [8.154, 2.5, 23.644], [4.088, 9.444, 19.879], [0.464, 2.511, 23.703], [5.38, 2.302, 18.437], [2.811, 7.8, 19.599], [1.844, 5.859, 17.116], [7.276, 8.147, 16.323], [0.462, 9.513, 23.704], [6.862, 4.251, 23.271], [7.816, 7.486, 19.631], [9.048, 9.393, 20.009], [2.674, 7.822, 14.898], [8.528, 1.989, 15.689], [6.957, 2.699, 19.604], [8.109, 4.249, 21.686], [8.154, 9.497, 23.65], [5.388, 4.256, 21.881], [1.611, 7.762, 23.275], [0.139, 0.759, 21.887], [2.851, 0.734, 19.56], [2.859, 7.768, 21.688], [4.13, 2.237, 20.032], [3.422, 7.106, 17.712], [8.109, 0.748, 21.691], [5.388, 7.76, 21.883], [1.124, 4.14, 18.067], [2.813, 3.499, 14.452], [0.137, 7.761, 21.888], [4.273, 2.507, 22.17], [6.86, 7.752, 23.274], [6.534, 0.398, 18.936], [7.196, 4.185, 14.99], [1.609, 0.761, 23.278], [8.158, 5.996, 23.644], [9.525, 2.506, 22.173], [9.435, 2.581, 20.03], [5.712, 2.505, 23.698], [2.905, 9.513, 23.649], [1.061, 7.183, 18.762], [3.574, 9.742, 14.145], [8.288, 4.232, 19.501], [10.459, 8.899, 18.494], [10.083, 0.76, 16.128], [1.079, 3.891, 13.724], [6.181, 6.44, 16.409], [8.286, 0.939, 19.595], [2.86, 4.259, 21.685], [2.91, 6.012, 23.639], [2.907, 2.514, 23.647], [9.527, 6.005, 22.172], [1.529, 9.631, 19.518], [6.159, 8.088, 18.38], [4.11, 6.295, 20.012], [9.523, 9.508, 22.176], [6.858, 0.752, 23.276], [4.87, 4.134, 17.953], [5.716, 6.005, 23.695], [4.277, 6.008, 22.167], [6.797, 5.759, 19.411], [0.139, 4.256, 21.887], [8.688, 7.92, 17.78], [4.071, 0.647, 17.924], [1.614, 4.259, 23.273], [4.272, 9.509, 22.174], [5.712, 9.504, 23.702], [2.86, 0.766, 21.692], [2.333, 0.739, 12.405], [0.889, 8.252, 15.219], [5.342, 9.767, 18.179], [6.59, 0.945, 11.715], [1.127, 2.883, 17.842], [6.398, 5.762, 14.66], [9.797, 1.397, 13.335], [0.526, 9.415, 16.677], [0.535, 6.647, 16.019], [6.424, 0.66, 13.476], [3.752, 8.506, 14.624], [10.289, 8.05, 9.926], [4.876, 8.074, 14.772], [9.696, 9.797, 11.763], [0.94, 10.238, 14.471], [9.669, 10.061, 13.52], [8.619, 9.977, 15.176], [6.265, 9.849, 16.396], [1.546, 2.068, 18.73], [6.958, 0.701, 15.201], [4.214, 3.591, 13.099]]}, "structure_after_r2SCAN": {"cell_angstrom": [10.5, 10.5, 29.0], "elements": "O O Si O O Si O O O O Si Si O Si O O Si Si Si O Si O O O Si Si O O O O Si Si O O O O Si O O O O O Si O Si Si O Si O O O O Si O O O O O O O O Si O Si Si Si O O Si O O O O O Hf O O O O O O Hf Hf Hf Hf O Hf Hf O O O O O O O Hf O Hf O O O O O O Hf O Hf Hf O O Hf O Hf O O O O O Hf Hf Hf O O Hf O O O Hf O O O Hf Hf O O Hf O O O O Hf Hf O O O Ga Ga Ga C Ga O O O O C O O O O Ga O O O Ga O", "tags": "100111001101111001110010100101000110100000010100001100010110011111110101211221212111122111112222212112211222112221221111111122221112212212112222111111111111111111111", "positions_angstrom": [[1.129, 5.532, 11.765], [4.109, 6.675, 7.425], [1.584, 4.051, 7.948], [7.915, 9.3, 9.999], [6.431, 2.144, 16.335], [2.253, 5.568, 10.601], [2.352, 7.379, 5.672], [8.678, 5.124, 7.565], [9.871, 3.494, 11.774], [8.027, 3.698, 9.422], [1.629, 8.667, 6.392], [0.194, 4.549, 12.64], [9.63, 0.406, 17.788], [1.41, 8.345, 9.587], [5.387, 2.772, 9.103], [1.655, 8.47, 8.018], [7.398, 9.168, 8.481], [2.539, 0.288, 13.857], [6.397, 3.998, 9.566], [3.001, 4.648, 15.91], [3.836, 0.393, 6.25], [2.869, 3.189, 7.48], [2.813, 1.486, 14.884], [0.127, 3.354, 7.784], [1.961, 0.752, 10.805], [7.943, 5.652, 6.201], [7.91, 9.407, 5.381], [1.896, 9.71, 10.306], [6.96, 10.434, 7.561], [2.292, 7.092, 10.078], [5.672, 6.67, 7.844], [6.789, 10.482, 5.94], [5.194, 10.15, 5.7], [3.078, 1.607, 10.007], [8.596, 7.404, 11.792], [5.534, 3.272, 6.606], [9.153, 8.578, 10.79], [0.074, 8.82, 5.904], [6.182, 8.06, 8.54], [6.534, 6.389, 6.513], [7.602, 4.289, 5.329], [2.514, 9.981, 5.998], [3.943, 3.288, 6.25], [0.511, 1.458, 10.75], [9.007, 8.393, 6.107], [7.71, 3.186, 16.009], [3.984, 0.674, 7.855], [2.973, 6.073, 6.419], [8.116, 2.613, 7.232], [3.692, 1.853, 5.496], [8.303, 1.514, 11.115], [1.803, 4.459, 9.509], [9.042, 3.619, 8.079], [3.614, 4.779, 5.596], [7.008, 1.477, 5.296], [5.538, 5.859, 13.068], [8.846, 6.849, 5.554], [3.728, 5.268, 11.168], [9.615, 5.496, 13.39], [8.65, 8.45, 7.705], [5.913, 5.393, 8.813], [4.532, 1.378, 9.286], [7.867, 7.138, 14.366], [9.096, 6.993, 13.28], [9.746, 1.87, 11.741], [4.921, 4.717, 12.118], [10.241, 8.066, 13.727], [6.098, 4.115, 11.166], [7.038, 2.917, 6.066], [5.481, 0.513, 10.315], [1.665, 5.462, 7.17], [8.346, 3.924, 17.304], [0.611, 5.991, 23.501], [0.776, 2.43, 16.577], [5.271, 5.971, 18.041], [8.251, 7.732, 21.492], [5.531, 0.737, 21.688], [9.358, 6.051, 19.81], [8.296, 2.48, 23.447], [4.23, 9.431, 19.706], [0.606, 2.491, 23.506], [5.528, 2.273, 18.267], [2.951, 7.79, 19.414], [1.893, 5.806, 17.052], [7.39, 8.126, 16.16], [0.604, 9.494, 23.508], [7.004, 4.232, 23.074], [7.941, 7.453, 19.445], [9.196, 9.373, 19.828], [2.852, 7.756, 14.695], [8.673, 1.939, 15.527], [7.125, 2.683, 19.386], [8.252, 4.229, 21.489], [8.296, 9.477, 23.453], [5.531, 4.237, 21.684], [1.753, 7.742, 23.079], [0.281, 0.739, 21.69], [2.983, 0.716, 19.369], [3.001, 7.748, 21.492], [4.263, 2.214, 19.843], [3.521, 7.028, 17.552], [8.251, 0.728, 21.494], [5.531, 7.74, 21.686], [1.1, 4.106, 18.001], [2.876, 3.406, 14.435], [0.279, 7.741, 21.692], [4.416, 2.487, 21.973], [7.002, 7.732, 23.077], [6.672, 0.359, 18.802], [7.316, 4.121, 14.789], [1.751, 0.742, 23.082], [8.301, 5.976, 23.447], [9.667, 2.486, 21.976], [9.582, 2.556, 19.838], [5.855, 2.485, 23.501], [3.047, 9.493, 23.452], [1.178, 7.158, 18.637], [3.753, 9.705, 14.027], [8.457, 4.214, 19.286], [10.589, 8.873, 18.312], [10.252, 0.726, 15.939], [1.151, 3.811, 13.703], [6.343, 6.371, 16.278], [8.438, 0.916, 19.397], [3.002, 4.24, 21.488], [3.052, 5.992, 23.442], [3.049, 2.495, 23.45], [9.669, 5.986, 21.975], [1.672, 9.611, 19.319], [6.275, 8.062, 18.202], [4.253, 6.277, 19.838], [9.665, 9.488, 21.979], [7.0, 0.732, 23.079], [5.012, 4.093, 17.78], [5.858, 5.985, 23.498], [4.419, 5.988, 21.97], [6.945, 5.724, 19.209], [0.281, 4.236, 21.69], [8.811, 7.898, 17.605], [4.207, 0.624, 17.743], [1.756, 4.239, 23.077], [4.414, 9.489, 21.977], [5.854, 9.485, 23.505], [3.002, 0.746, 21.495], [2.49, 0.768, 12.347], [1.071, 8.201, 15.053], [5.48, 9.752, 18.007], [6.71, 0.89, 11.601], [1.177, 2.862, 17.719], [6.526, 5.712, 14.533], [9.946, 1.313, 13.271], [0.695, 9.376, 16.513], [0.681, 6.617, 15.876], [6.552, 0.61, 13.36], [3.924, 8.468, 14.5], [10.341, 8.014, 9.862], [5.053, 8.058, 14.707], [9.758, 9.744, 11.669], [1.1, 10.117, 14.296], [9.793, 9.966, 13.412], [8.753, 9.905, 15.052], [6.415, 9.848, 16.262], [1.656, 2.033, 18.562], [7.112, 0.669, 15.067], [4.263, 3.59, 13.091]]}, "run_times": ["melt and quench of 2 cells with the learned potential PET-MAD, 64 runs (165 atoms): 2,053 to 5,381 s each on 4 vCPUs (AMD EPYC, Intel Xeon).", "r²SCAN relaxation, 126 runs (165 atoms): 139 to 1,157 s each on 16 vCPUs (AMD EPYC, Intel Xeon).", "HSE06 single point, 4 runs (165 atoms): 400 to 751 s each on 16 vCPUs (AMD EPYC, Intel Xeon)."]}